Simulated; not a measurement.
{"formula": "YI3", "space_group": "R-3", "property": "surface energy and band edges", "of": {"face": "(1 0 -1 1)", "termination": "I, with I at 1.08 Å and Y at 1.55 Å beneath it as cut"}, "method": {"name": "r²SCAN+rVV10 on a slab, with HSE06 for the band edges that are marked so", "program": "dft", "known_error": "In our tests on ten faces, ionisation energies were on average 0.4 eV off in HSE06 and 0.8 in r²SCAN, and up to 1.1 and 1.7 too low (MgO), and seven faces' affinities 0.3 and 0.4 eV off on average, and up to 0.9 and 1.2; the surface energy is untested."}, "notes": ["The band edges are the crystal's own, and leave out the face's states in the gap.", "Layers, chains or molecules can stay where the learned potential left them, with forces under the limit, so the outer atoms' moves are unsure.", "The cut breaks 3.7 Y–I (3.03 Å) bonds per nm², for the two new faces together.", "The slab is bare and stoichiometric. A learned potential (PET-OMat) chose its cut and starting positions, from which r²SCAN+rVV10 relaxed it, with its middle held. A reconstruction may have been missed.", "The remaining notes are on the crystal's structure and ground state.", "The gap of a halide in r²SCAN+rVV10 is typically 25 to 35% too narrow, by our tests.", "With spin–orbit coupling a gap in r²SCAN+rVV10 is usually too narrow, so it needn't be nearer the real one than the gap without."], "structure": {"cell": {"a": 7.493, "c": 20.812}, "sites": [["Y", "6c", 0, 0, 0.1663], ["I", "18f", 0.0009, 0.3423, 0.4158]], "relaxed_in": "r²SCAN+rVV10", "starting_structure": "a measured one from the Crystallography Open Database", "slab": {"atoms": 32, "thickness_A": 24.8, "surface_cell": {"a": 7.49, "b": 8.18, "gamma": 117.3}}}, "values": {"surface_energy_J_per_m2": 0.32, "ionisation_energy_eV": 7.13, "electron_affinity_eV": 4.04, "ionisation_energy_hse06_eV": 7.49, "electron_affinity_hse06_eV": 3.82, "gap_at_face_eV": 2.83, "filled_surface_states_above_valence_top_eV": 0.26, "tensile_surface_stress_averaged_over_directions_N_per_m": -0.1, "outer_atoms_move_out_from_slab_middle_A": {"I": 0.33}}, "ground_state": {"method": "r²SCAN+rVV10", "program": "dft", "energy_above_hull_meV_per_atom": 0, "magnetic_order": "none"}, "notes_on_the_results": {"notes": ["The values leave out spin–orbit coupling, which takes the crystal's gap from 3.09 to 2.77 eV, and can move both band edges."]}, "run_times": {"this_property": ["The learned potential PET-OMat, first guess at the structure, which DFT may not use (8 atoms): 10 s on 4 vCPUs (AMD EPYC).", "The learned potential PET-OMat, screening and relaxations of candidate slabs, 3 runs (at most 128 atoms): from 38 s (1 face) to 3.7 min (14 faces) on 16 vCPUs, summing to 5.2 min.", "r²SCAN+rVV10 relaxation in a fixed cell, 6 runs (cell with vacuum): from 9 s (16 atoms, 9 k-points, 2 steps) to 69 s (48 atoms, 3 k-points, 8 steps) on 16 vCPUs, summing to 3.5 min.", "r²SCAN+rVV10 single point, 6 runs: from 8 s (8 atoms, 36 k-points) to 28 s (24 atoms, 9 k-points, cell with vacuum) on 4 vCPUs, summing to 94 s.", "r²SCAN+rVV10 single point, 6 runs (cell with vacuum): from 8 s (24 atoms, 4 k-points) to 34 s (48 atoms, 6 k-points) on 16 vCPUs (AMD EPYC), summing to 1.8 min.", "r²SCAN+rVV10 single point with band energies, 3 runs (cell with vacuum): from 16 s (24 atoms, 9 k-points, bands at 8 k-points) to 85 s (48 atoms, 6 k-points, bands at 17 k-points) on 16 vCPUs (AMD EPYC), summing to 2.3 min.", "r²SCAN+rVV10 single point with band energies, 2 runs (8 atoms, bands at 1 k-point): 7 s (16 k-points) and 7 s (25 k-points) on 4 vCPUs (AMD EPYC).", "HSE06 single point with band energies (8 atoms, 16 k-points, bands at 1 k-point): 14 s on 16 vCPUs (AMD EPYC).", "HSE06 single point, 3 runs (cell with vacuum): from 16 s (16 atoms, 4 k-points) to 63 s (32 atoms, 2 k-points) on 16 vCPUs, summing to 2.0 min.", "Together these used 4.1 vCPU-hours.", "These runs were for 3 cuts of its faces together."]}}